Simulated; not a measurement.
{"formula": "Y4Ni3MnO12", "space_group": "P-1", "property": "effective masses", "method": {"name": "r²SCAN+U without spin–orbit coupling or phonons, as the bare bands' conductivity masses, averaged over each edge's carriers at 300 K", "program": "The DFT code and BoltzTraP2 26.3.1", "known_error": "We have no test on magnets, whose masses depend strongly on the functional and the U."}, "notes": ["A carrier's mass is the harmonic mean over directions.", "The distance to the next band is the least at one k-point, among the states within 0.1 eV of the edge.", "A density-of-states mass is that of one band with both spins which would hold as many carriers.", "The moments are held in their order, which a real crystal may have lost at 300 K. Another order, even of nearly the same energy, can halve or double a heavy mass.", "These masses can depend strongly on the U, and with the same U two codes differed by a quarter in one of our tests. Real carriers in such a crystal may hop as small polarons, which are left out.", "Coordinates of k are in the reciprocal axes of the conventional cell.", "The remaining notes are on the crystal's structure and ground state.", "In our tests on oxides, the gap in r²SCAN with a U missed measured ones by 0.5 eV on average, and was about as often too wide as too narrow.", "r²SCAN+U can choose the wrong magnetic order, or give one to a crystal that really has none."], "caution": "Some of these results are doubtful; see the notes after them.", "structure": {"cell": {"a": 5.206, "b": 5.526, "c": 7.458, "alpha": 89.68, "beta": 89.76, "gamma": 89.92}, "sites": [["Y", "2i", 0.0171, 0.573, 0.2484], ["Y", "2i", 0.4797, 0.07, 0.247], ["Ni", "1a", 0, 0, 0], ["Ni", "1b", 0, 0, 0.5], ["Ni", "1e", 0.5, 0.5, 0], ["Mn", "1h", 0.5, 0.5, 0.5], ["O", "2i", 0.1041, 0.0322, 0.7577], ["O", "2i", 0.1857, 0.2929, 0.0534], ["O", "2i", 0.2019, 0.3126, 0.45], ["O", "2i", 0.2973, 0.8096, 0.0505], ["O", "2i", 0.3164, 0.7924, 0.4453], ["O", "2i", 0.3986, 0.5328, 0.7432]], "relaxed_in": "r²SCAN+U (U = 2.4 eV on Ni and 1.7 eV on Mn)", "starting_structure": "a guess, made by putting other elements into another crystal's structure, and relaxing or resizing it with learned potentials"}, "values": {"electron_mass_mₑ": 0.98, "electron_masses_by_direction_mₑ": {"at 19° from b": 0.38, "at 27° from the normal to the bc plane": 3.2, "at 19° from c": 8.4}, "electron_density_of_states_mass_mₑ": 1.6, "effective_density_of_conduction_states_at_300_K_per_cm3": 4.9e+19, "conduction_bottom_at": "zone-boundary point k = (0, 0.5, 0.5)", "distance_to_the_next_conduction_band_of_its_spin_eV": 0.19, "distance_to_the_conduction_bottom_of_the_other_spin_eV": 1.23, "hole_mass_mₑ": 1.2, "hole_masses_by_direction_mₑ": {"at 18° from the normal to the ab plane": 0.64, "at 20° from [110]": 1.3, "at 11° from [1−10]": 3.6}, "hole_density_of_states_mass_mₑ": 1.1, "effective_density_of_valence_states_at_300_K_per_cm3": 3e+19, "valence_top_at": "zone-boundary point k = (0.5, 0, 0.5)", "distance_to_the_next_valence_band_of_its_spin_eV": 0.0, "distance_to_the_valence_top_of_the_other_spin_eV": 0.58}, "ground_state": {"method": "r²SCAN+U", "program": "dft", "energy_above_hull_meV_per_atom": 0, "magnetic_order": "ferromagnetic"}, "notes_on_the_results": {"notes": ["The gap of these bands, 0.60 eV, is well under HSE06's, 1.47, but HSE06 can overstate the gaps of such compounds, so either may be the nearer.", "The remaining notes are on the crystal's structure and ground state.", "The gap depends on the magnetic order: on the k-points of the final runs in r²SCAN+U, an order with opposed spins at +11.2 meV per Ni or Mn atom has a gap about 0.3 eV wider than the given order's."]}, "run_times": {"this_property": ["r²SCAN+U single point with band energies, 5 runs (20 atoms, 192 k-points, spin-polarised): from 44 s (bands at 122 k-points) to 78 s (bands at 265 k-points) on 16 vCPUs (AMD EPYC), summing to 5.4 min.", "BoltzTraP2, band interpolation and Boltzmann transport (20 atoms, 6 bands, 643 irreducible k-points): 9 s on 4 vCPUs (AMD EPYC).", "Together these used 87 vCPU-minutes."]}}